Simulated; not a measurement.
{"formula": "CuRh(SO4)2", "space_group": "C2/m", "property": "surface energy and work function", "of": {"face": "(0 0 1)", "termination": "half a plane of Cu, with O at 0.54 Å beneath it as cut"}, "method": {"name": "r²SCAN on a slab", "program": "dft", "known_error": "In our r²SCAN tests on four faces of Fe and Ni, work functions were 0.25 to 1.0 eV too low, and Fe's mean surface energy matched measurement; other magnets' are untested."}, "notes": ["The slab was started in the crystal's magnetic order, and no other was tried at the face.", "The surface stress is rough: in our test on one face of a metal, it went from 0.8 to 1.9 N/m with the mesh and the thickness.", "The cut leaves half of one plane on each side, and a face that ends in a whole plane can have very different values.", "The cut breaks 14.5 Cu–O (1.96 to 2.31 Å) bonds per nm², for the two new faces together.", "The slab is bare and stoichiometric. A learned potential (PET-OMat) chose its cut and starting positions, from which r²SCAN relaxed it. A reconstruction may have been missed, and no other thickness was tried.", "The remaining notes are on the crystal's structure and ground state.", "r²SCAN binds monovalent Cu in oxides too weakly against divalent Cu and the metal, by about 0.1 eV for each Cu atom in our test against measurement. So it makes Cu₂O unstable against CuO and Cu, though the real one is stable.", "Without a U, r²SCAN can turn an insulating oxide or halide with moments into a metal.", "r²SCAN can give a metal moments that are too large, or that the real one lacks, and can choose the wrong order."], "caution": "Some of these results are doubtful; see the notes after them.", "values": {"surface_energy_J_per_m2": 0.5, "work_function_eV": 5.45, "tensile_surface_stress_averaged_over_directions_N_per_m": -0.5, "outer_atoms_move_out_from_slab_middle_A": {"Cu": -0.45}}, "structure": {"cell": {"a": 7.917, "b": 5.244, "c": 6.67, "beta": 92.64}, "sites": [["Cu", "2a", 0, 0, 0], ["Rh", "2c", 0, 0, 0.5], ["S", "4i", 0.3461, 0, 0.2664], ["O", "4i", 0.241, 0, 0.0817], ["O", "4i", 0.2524, 0, 0.4526], ["O", "8j", 0.0417, 0.268, 0.7323]], "relaxed_in": "r²SCAN", "starting_structure": "a calculated one, made by putting other elements into a structure from the Materials Project or the Crystallography Open Database and relaxing it with the learned potential PET-OMat", "slab": {"atoms": 48, "thickness_A": 13.3, "surface_cell": {"a": 4.75, "b": 8.81, "gamma": 83.2}}}, "ground_state": {"method": "r²SCAN", "program": "dft", "energy_above_hull_meV_per_atom": 40, "magnetic_order": "ferrimagnetic", "kind_of_order_is_decided_in_this_method": false}, "notes_on_the_results": {"notes": ["Relaxing moves Cu atoms by up to 1.2 Å, so the values are of a face that has rearranged, and may no longer end as it was cut.", "The slab has a gap of 0.13 eV, at whose middle the Fermi level is taken."]}, "run_times": {"this_property": ["The learned potential PET-OMat, first guess at the structure, which DFT may not use (12 atoms): 12 s on 4 vCPUs (Intel Xeon).", "The learned potential PET-OMat, screening and relaxations of candidate slabs, 4 runs: from 1.9 min (at most 96 atoms, 1 face) to 8.4 min (at most 96 atoms, 12 faces) on 16 vCPUs, summing to 18 min.", "r²SCAN relaxation in a fixed cell, 4 runs (spin-polarised, cell with vacuum): from 1.9 min (48 atoms, 28 k-points, 7 steps) to 13 min (48 atoms, 40 k-points, 14 steps) on 16 vCPUs, summing to 27 min.", "r²SCAN single point, 5 runs (spin-polarised): from 82 s (12 atoms, 1,620 k-points) to 5.6 min (48 atoms, 84 k-points, cell with vacuum) on 16 vCPUs, summing to 14 min.", "r²SCAN single point (12 atoms, 1,650 k-points, spin-polarised): 5.4 min on 4 vCPUs (Intel Xeon).", "r²SCAN single point with band energies (48 atoms, 84 k-points, bands at 29 k-points, spin-polarised, cell with vacuum): 6.4 min on 16 vCPUs (Intel Xeon).", "Together these used 18 vCPU-hours.", "These runs were for 3 cuts of its faces together."]}}